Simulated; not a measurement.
{"material": "amorphous La₂Si₂O₇ on 4H-SiC", "family": "amorphous insulators on GaN and silicon carbide", "design": {"channel": "4H-SiC", "host": "La", "guest": "Si", "share": 0.5, "nitrogen": 0}, "what": "band alignment of amorphous La₂Si₂O₇ on 4H-SiC(0001)", "method": "The line-up is the mean of 10 stacks in r²SCAN, and the insulator's edges are the median of 6 vibrating cells in dielectric-dependent PBE0. All were quenched with the learned potential PET-MAD. The channel's edges are HSE06's, with spin–orbit coupling. The code is our DFT code, but for the channel's lattice and spin–orbit shift and the permittivity, which are VASP's. The interfaces are abrupt, with no interlayer. A stack has a gap if r²SCAN gives it over 0.3 eV at its one k-point. The others are averaged in, and the barriers are unsound if they are the majority. The optical permittivity is from r²SCAN in VASP.", "check_against_measurements": {"summary": "Barriers for holes were compared with 18 photoemission values from three groups, mostly of simple oxides on GaN. A change of insulator within one group's values was 0.63 eV off, against 1.03 eV for predicting no change, but among the metal oxides alone it was hardly better than predicting no change. Barriers for electrons failed the same check (1.6 eV off, no better than no change), and oxynitrides, the interface's own dipole and the other properties are unchecked.", "properties": {"barrier for holes": {"bar": "missed, with an error in a change of 0.63 eV, where 0.5 was allowed and predicting no change gives 1.03", "least_change_taken_as_resolved": "0.65 eV"}}, "failed": {"barrier for electrons": "an error in a change of 1.63 eV, against a bar of 0.50 and 1.60 for predicting no change"}}, "known_limit": "Against 12 measured cases on GaN and SiC, ten of this method's conduction edges were within about 0.8 eV, as often high as low. MgO's was about 3 eV too low, and that of an oxide of Al and Ti 1.5 eV too high. So a change in the barrier for electrons between insulators was no better than predicting none.", "caveats": ["By our own rule, a cell is partly crystallised if its cations' strongest Bragg peak is over half a perfect crystal's. Glassy ones have 0.15 to 0.4 of it, and some lie between.", "The hybrid's gaps of these glasses can miss those of real films by about 2 eV either way. Silica's is 9.9 eV against a measured 8.9 (Afanas'ev and Stesmans, 2000), and MgO's barriers on GaN are 2.3 eV for holes and 0.1 for electrons, against a measured 1.2 and 2.8 (Supardan and colleagues, 2019)."], "against_photoemission": "This very pair wasn't compared. In the check's SiO₂ on 4H-SiC, the insulator's conduction edge over the channel's valence edge is 0.13 eV above one group's measured value, and the barrier for holes is 0.88 eV above one group's measured value. This design may miss by another amount.", "percent_of_stacks_with_a_gap": 100.0, "channel_gap_ev": 3.137, "values": {"electron_barrier_ev": 1.742, "hole_barrier_ev": 1.873, "insulator_gap_ev": 6.752, "density_g_cm3": 4.48, "optical_permittivity": 3.163}, "standard_errors_of_sampling": {"electron_barrier_ev": 0.213, "hole_barrier_ev": 0.189, "insulator_gap_ev": 0.144, "density_g_cm3": 0.024, "optical_permittivity": 0.019}, "partly_crystallised_but_counted_with_the_rest": {"stacks": "0 of 10", "cells_of_the_glass": "0 of 6"}, "definitions": "The barrier for holes is the channel's valence edge less the insulator's, and that for electrons is the insulator's conduction edge less the channel's. By our own rule, the glass's valence edge passes over one filled level for every 20 anions, which in oxides usually puts it 0.2 to 0.7 eV under the highest, and with nitrogen can put it further. Its conduction edge passes over up to as many empty levels that are spread over fewer than ten atoms.", "run_times": ["r²SCAN and HSE06 on the channel's crystal in our DFT code (8 atoms): 8 s on 16 vCPUs (Intel Xeon).", "melt, quench and vibrations of the glass with PET-MAD, 6 runs (99 atoms): 2,179 to 2,580 s each on 4 vCPUs (AMD EPYC).", "r²SCAN relaxation of the glass in our DFT code, 6 runs (99 atoms): 121 to 336 s each on 16 vCPUs (AMD EPYC, Intel Xeon).", "levels of the glass in our DFT code, once with HSE06 and twice with dielectric-dependent PBE0, 6 runs (99 atoms): 197 to 767 s each on 16 vCPUs (AMD EPYC, Intel Xeon).", "melt and quench of the insulator on the channel with PET-MAD, 10 runs (279 atoms): 674 to 1,968 s each on 16 vCPUs (AMD EPYC, Intel Xeon).", "r²SCAN relaxation of the stack in our DFT code, 10 runs (375 atoms): 196 to 589 s each on 16 vCPUs (AMD EPYC, Intel Xeon)."]}